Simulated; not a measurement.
{"formula": "Sr4NiSb3O12", "space_group": "Im-3m", "property": "magnetic ordering temperature, exchange couplings and magnons", "method": {"name": "r²SCAN linear response, with a classical Monte Carlo", "program": "The DFT code and UppASD 6.0.2"}, "notes": ["The spins are turned slightly, with all the electrons free to relax, and the energy is mapped on E = −Σ J e·e over pairs of unit vectors, so a positive J favours parallel spins.", "The response leaves out the U with which the crystal was relaxed.", "The Curie–Weiss temperature is much rougher than an ordering temperature, and can have the wrong sign where couplings compete.", "A coupling's neighbours are the number of such pairs that an atom of its first site has, on average.", "The values leave out spin–orbit coupling.", "The remaining notes are on the crystal's structure and ground state.", "r²SCAN+U can choose the wrong magnetic order, or give one to a crystal that really has none."], "caution": "Some of these results are doubtful; see the notes after them.", "values": {"curie_temperature_K": 85, "mean_field_temperature_K": 101, "curie_weiss_temperature_K": 101, "model_keeps_the_order": true, "magnon_bandwidth_meV": 57, "mean_spins_with_what_they_induce_μB": {"Ni": 1.61}, "chief_couplings": [{"pair": "Ni–Ni", "distance_Å": 7.0, "neighbours": 8, "J_meV": 2.72}, {"pair": "Ni–Ni", "distance_Å": 8.09, "neighbours": 6, "J_meV": -0.55}, {"pair": "Ni–Ni", "distance_Å": 11.44, "neighbours": 12, "J_meV": 0.54}]}, "structure": {"cell": {"a": 8.088}, "sites": [["Sr", "8c", 0.25, 0.25, 0.25], ["Ni", "2a", 0, 0, 0], ["Sb", "6b", 0, 0.5, 0.5], ["O", "12d", 0.25, 0, 0.5], ["O", "12e", 0.2577, 0, 0]], "relaxed_in": "r²SCAN+U (U = 2.4 eV on Ni)", "starting_structure": "a calculated one from the Alexandria database"}, "ground_state": {"method": "r²SCAN+U", "program": "dft", "energy_above_hull_meV_per_atom": 82, "magnetic_order": "ferromagnetic", "kind_of_order_is_decided_in_this_method": false}, "notes_on_the_results": {"notes": ["An oxide or a halide without a gap is often a false metal, whose couplings can be far from the real crystal's.", "In this calculation it is a metal.", "All of one atom's couplings add up to: Ni +26.1 meV. The model fades them out between 12 and 24 Å, and each sum is of the faded ones, though the chief couplings are given whole.", "In the model this order is stable against every small turn, so no spiral, canting or other order lies lower.", "The magnons are from linear spin-wave theory without anisotropy, and the stiffness D of ħω = Dq² is 431 meV Å². That is an exchange stiffness A of 1.0 pJ/m. But the long waves depend too much on distant couplings for that to be given as a value. The higher magnons would be broadened by the electrons' spin flips.", "The response is on a k-mesh of 343 points, with a smearing of 0.1 eV.", "A metal's distant couplings converge slowly. In our test on 142 metals of up to 16 atoms, by the force theorem, a k-mesh 1.5 times as fine, with the couplings faded out by 36 Å, changed the mean-field temperature by a median 1%. It changed those stiffnesses and magnon speeds that we would give as values by a median 3%, and one in ten by over 14%, and it reversed the order's stability against small turns in 9 of the metals.", "The remaining notes are on the crystal's structure and ground state.", "The lowest calculated mixture of competing phases rests on the fitted energy of Ni, with which that metal's compounds are usually off by 0.1 eV for each of its atoms, and seldom by over 0.3. Alloys and other metal-rich compounds of Ni are left out in r²SCAN+U, and one of them might lower the mixture.", "The ground state's Fermi level lies about 1.8 eV above a gap of about 1.4 eV, with 1 electron between them for every 20 atoms.", "The crystal comes out as a metal with its U, which suits insulators: a U favours moments, and an order of charges or orbitals that would open a gap can be missed."]}, "run_times": {"this_property": ["r²SCAN single point (20 atoms, 4×4×4 k-mesh, spin-polarised, light settings): 3.3 min on 4 vCPUs (Intel Xeon).", "r²SCAN single point with exchange couplings (20 atoms, 7×7×7 k-mesh, spin-polarised): 4.9 min on 8 vCPUs (Intel Xeon).", "UppASD, classical Heisenberg Monte Carlo temperature scan with the model's ground state and spin waves (1 spin and 114 couplings per cell, supercells of some thousands of spins): 2.4 min on 2 vCPUs (AMD EPYC).", "Together these used 57 vCPU-minutes."]}}